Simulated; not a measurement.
{"formula": "Pd3Sn", "space_group": "Pm-3m", "property": "shifts of the vibrations at Γ with pressure", "method": {"name": "harmonic modes at Γ, from force constants by perturbation theory in r²SCAN, in cells with 2% less and more volume, with the shape and atoms relaxed", "program": "The DFT code, with our own scripts for the modes and their slopes", "known_error": "In our only test on a metal, Sb, the slope was nearly twice the measured one, while in 14 insulators without moments, half of 62 measured slopes, all under 10 cm⁻¹ per GPa, were met within 0.4."}, "notes": ["A Grüneisen parameter is −d ln ν/d ln V, and a slope is that times the frequency over the bulk modulus, both at zero pressure and 0 K.", "In our tests, two codes' Grüneisen parameters differed by up to 0.15 for lines above 170 cm⁻¹, and mostly by up to 0.4 for those from 90 to 150, and none under 90 was compared. For a line near 90 cm⁻¹ that pressure softens fast, they were −5.9 and −4.4.", "The k-points can move a metal's low modes far: in our tests a denser mesh raised one by half in one metal, and made a large imaginary one real in another.", "The values leave out spin–orbit coupling."], "caution": "Some of these results are doubtful; see the notes after them.", "values": {"highest_mode_slope_cm-1_per_GPa": 3.2, "highest_mode_gruneisen_parameter": 2.66, "least_gruneisen_parameter_of_modes_from_50_cm-1": 2.66, "modes": [{"frequency_cm-1": 104, "symmetry": "T1u", "allowed_in": "infrared", "gruneisen_parameter": 3.5, "slope_cm-1_per_GPa": 2.2, "kinetic_energy_and_motion": "Sn 65%, Pd 35%"}, {"frequency_cm-1": 119, "symmetry": "T2u", "allowed_in": "neither Raman nor infrared", "gruneisen_parameter": 3.1, "slope_cm-1_per_GPa": 2.2, "kinetic_energy_and_motion": "Pd 100%"}, {"frequency_cm-1": 198, "symmetry": "T1u", "allowed_in": "infrared", "gruneisen_parameter": 2.66, "slope_cm-1_per_GPa": 3.2, "kinetic_energy_and_motion": "Pd 92%"}], "bulk_modulus_GPa": 167}, "structure": {"cell": {"a": 4.002}, "sites": [["Pd", "3c", 0, 0.5, 0.5], ["Sn", "1a", 0, 0, 0]], "relaxed_in": "r²SCAN", "starting_structure": "a measured one from the Crystallography Open Database"}, "ground_state": {"method": "r²SCAN", "program": "dft", "energy_above_hull_meV_per_atom": 0, "magnetic_order": "none"}, "notes_on_the_results": {"notes": ["If it's really a metal, free electrons largely hide the infrared lines.", "A separate calculation of its harmonic spectrum, by frozen waves, found no imaginary mode at its own wavevectors.", "The remaining notes are on the crystal's structure and ground state.", "Learned potentials relaxed some other structures of this formula and put them higher, and DFT didn't calculate them, so one may still be lower.", "Spin–orbit coupling takes the ground state's density of states at the Fermi level from 0.21 to 0.16 per eV per atom."]}, "run_times": {"this_property": ["r²SCAN relaxation in a fixed cell, 3 runs (4 atoms, 3,456 k-points, 1 step): 17 to 18 s each on 4 vCPUs (AMD EPYC), summing to 53 s.", "r²SCAN DFPT Γ-point phonons with their ground state, 3 runs (4 atoms, 3,456 k-points): 2.1 to 3.7 min each on 16 vCPUs (AMD EPYC), summing to 8.0 min.", "Together these used 2.2 vCPU-hours."]}}